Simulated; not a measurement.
{"formula": "Ca2AlCrO5", "space_group": "Ima2", "property": "phonon spectrum", "method": {"name": "harmonic phonons by finite displacements in r²SCAN+U", "program": "The DFT code for the forces and phonopy 4.13 for the interpolation, with our own scripts for the force constants and sums", "known_error": "In our tests of r²SCAN on magnetic insulators, mostly with a U, the highest optical frequency at Γ, without any longitudinal shift, was typically 1% from the measured one and at worst 35% (17 crystals), and the entropy, which lacks the spins' part, up to 22% too low (4)."}, "notes": ["The force constants are from frozen waves at 5 distinct wavevectors, on a superlattice that is at least 10 Å across.", "The LO–TO splitting is from Born charges and ε∞ found by perturbation theory with PBEsol+U, on the crystal as relaxed in PBEsol+U, with a U of 2.8 eV on Cr, so the longitudinal modes and the highest frequency are less sure than the rest.", "The optical frequencies at Γ are without the shift of the longitudinal modes.", "The sums over the modes are given whether or not the crystal survives to each temperature, and leave out anharmonicity, thermal expansion and the spins' part.", "An instability between the calculated wavevectors could be missed, as could a weak one to a uniform strain.", "The Debye temperature is that of a Debye spectrum with the same mean frequency, and can lie far from the usual one, which rests on the sound waves.", "The dispersion's lines are in the reciprocal axes of the conventional cell, and run from Γ up to the wave that doubles the primitive cell. A point with * is interpolated, which is least sure for the lowest branches, and can make a real mode imaginary. At ζ = 0 the longitudinal modes have their shift for that direction.", "Wavevectors q are in the reciprocal axes of the conventional cell. After ≡ comes the shortest equivalent one.", "The remaining notes are on the crystal's structure and ground state.", "In our tests on oxides, the gap in r²SCAN with a U missed measured ones by 0.5 eV on average, and was about as often too wide as too narrow.", "r²SCAN+U can choose the wrong magnetic order, or give one to a crystal that really has none."], "values": {"has_imaginary_modes": false, "highest_frequency_cm-1": 896, "optical_frequencies_at_gamma_cm-1": [106, 142, 145, 161, 165, 173, 192, 196, 207, 216, 221, 224, 234, 237, 252, 263, 265, 277, 300, 307, 311, 314, 330, 330, 338, 341, 356, 374, 383, 392, 403, 408, 412, 440, 446, 455, 467, 485, 505, 525, 578, 590, 615, 631, 721, 733, 742, 771, 791, 796, 822], "highest_longitudinal_frequency_at_gamma_cm-1": 888, "frequencies_at_zone_boundary_cm-1": {"q = (0, 0, 1) ≡ (1, 0, 0)": [80, 92, 109, 128, 128, 129, 156, 162, 172, 173, 175, 181, 206, 221, 233, 240, 242, 244, 253, 255, 279, 290, 292, 302, 317, 330, 348, 349, 364, 374, 386, 391, 393, 408, 413, 417, 422, 466, 471, 485, 486, 525, 531, 580, 590, 616, 631, 715, 733, 770, 780, 789, 791, 896], "q = (1/2, 0, 1/2)": [104, 104, 140, 140, 157, 157, 175, 175, 183, 183, 204, 204, 216, 216, 235, 235, 268, 268, 276, 276, 300, 300, 312, 312, 330, 330, 340, 340, 352, 352, 362, 362, 385, 385, 412, 412, 433, 433, 465, 465, 489, 489, 568, 568, 628, 628, 710, 710, 748, 748, 792, 792, 826, 826], "q = (1/2, 1/2, 0)": [110, 112, 126, 131, 135, 137, 143, 153, 182, 194, 196, 204, 217, 224, 227, 236, 236, 247, 250, 268, 276, 280, 312, 314, 320, 325, 336, 343, 347, 355, 372, 380, 390, 402, 410, 417, 418, 454, 456, 487, 490, 504, 540, 596, 620, 620, 712, 732, 735, 754, 789, 789, 826, 831], "q = (0, 1/2, 1/2)": [123, 125, 143, 147, 157, 165, 168, 173, 179, 186, 188, 193, 208, 231, 235, 237, 250, 259, 280, 295, 299, 303, 313, 326, 334, 334, 338, 339, 346, 352, 361, 367, 368, 379, 387, 390, 416, 436, 445, 484, 494, 523, 588, 593, 598, 599, 708, 712, 734, 771, 786, 789, 790, 826]}, "dispersion_cm-1": {"(ζ, 0, 0)": {"ζ = 0": [0, 0, 0, 106, 142, 145, 161, 166, 173, 192, 196, 209, 216, 224, 224, 234, 237, 253, 263, 265, 277, 300, 311, 314, 322, 330, 330, 341, 351, 356, 374, 383, 392, 408, 412, 440, 446, 455, 467, 485, 504, 505, 525, 578, 590, 615, 631, 721, 733, 742, 771, 791, 822, 888], "ζ = 1/2*": [50, 54, 92, 109, 133, 140, 159, 163, 168, 174, 187, 199, 217, 222, 233, 237, 240, 259, 261, 269, 273, 280, 288, 314, 317, 330, 342, 345, 363, 369, 372, 388, 398, 404, 415, 423, 434, 463, 471, 484, 491, 522, 525, 579, 590, 616, 631, 717, 733, 756, 771, 791, 811, 892], "ζ = 1": [80, 92, 109, 128, 128, 129, 156, 162, 172, 173, 175, 181, 206, 221, 233, 240, 242, 244, 253, 255, 279, 290, 292, 302, 317, 330, 348, 349, 364, 374, 386, 391, 393, 408, 413, 417, 422, 466, 471, 485, 486, 525, 531, 580, 590, 616, 631, 715, 733, 770, 780, 789, 791, 896]}, "(0, ζ, 0)": {"ζ = 0": [0, 0, 0, 106, 142, 145, 161, 165, 173, 192, 196, 207, 216, 221, 224, 237, 242, 252, 265, 267, 277, 307, 311, 314, 324, 330, 330, 338, 341, 356, 374, 383, 395, 403, 412, 440, 446, 455, 458, 481, 485, 505, 525, 581, 590, 631, 682, 733, 742, 756, 791, 796, 815, 822], "ζ = 1/2*": [108, 114, 127, 127, 135, 139, 141, 154, 180, 183, 202, 206, 216, 223, 232, 236, 238, 245, 251, 272, 278, 284, 297, 316, 320, 328, 338, 343, 346, 350, 377, 382, 388, 401, 410, 415, 420, 448, 469, 478, 490, 505, 541, 596, 620, 620, 716, 723, 733, 775, 785, 788, 808, 842], "ζ = 1": [80, 92, 109, 128, 128, 129, 156, 162, 172, 173, 175, 181, 206, 221, 233, 240, 242, 244, 253, 255, 279, 290, 292, 302, 317, 330, 348, 349, 364, 374, 386, 391, 393, 408, 413, 417, 422, 466, 471, 485, 486, 525, 531, 580, 590, 616, 631, 715, 733, 770, 780, 789, 791, 896]}, "(0, 0, ζ)": {"ζ = 0": [0, 0, 0, 106, 142, 161, 163, 165, 192, 196, 198, 207, 216, 221, 224, 234, 252, 263, 265, 266, 279, 300, 307, 312, 314, 330, 331, 338, 341, 357, 383, 392, 400, 403, 408, 412, 440, 446, 467, 470, 485, 509, 525, 578, 615, 631, 670, 721, 742, 771, 782, 796, 806, 822], "ζ = 1/2*": [99, 105, 140, 143, 157, 157, 172, 172, 187, 189, 197, 199, 207, 220, 248, 254, 260, 265, 271, 272, 300, 301, 305, 326, 326, 327, 338, 344, 345, 348, 367, 370, 383, 384, 402, 420, 424, 443, 460, 467, 488, 491, 567, 570, 628, 628, 709, 714, 729, 783, 787, 794, 795, 841], "ζ = 1": [80, 92, 109, 128, 128, 129, 156, 162, 172, 173, 175, 181, 206, 221, 233, 240, 242, 244, 253, 255, 279, 290, 292, 302, 317, 330, 348, 349, 364, 374, 386, 391, 393, 408, 413, 417, 422, 466, 471, 485, 486, 525, 531, 580, 590, 616, 631, 715, 733, 770, 780, 789, 791, 896]}}, "density_of_states": {"bin_width_cm-1": 50, "percent_of_modes": [0, 1, 8, 11, 11, 9, 12, 11, 7, 5, 3, 2, 4, 1, 5, 6, 3, 0]}, "mean_frequency_cm-1": 383, "mean_frequency_by_element_cm-1": {"Ca": 221, "Al": 481, "Cr": 325, "O": 440}, "debye_temperature_of_the_mean_frequency_K": 735, "widest_gap_cm-1": 0, "zero_point_energy_meV_per_atom": 71.3, "vibrational_free_energy_meV_per_atom": {"50 K": 71, "100 K": 70, "200 K": 63, "298 K": 49, "600 K": -29, "1000 K": -188}, "vibrational_entropy_J_per_K_mol_atoms": {"50 K": 0.6, "100 K": 3.2, "200 K": 10.5, "298 K": 17.1, "600 K": 31.9, "1000 K": 43.9}, "isochoric_heat_capacity_J_per_K_mol_atoms": {"50 K": 1.7, "100 K": 6.7, "200 K": 14.5, "298 K": 18.6, "600 K": 22.9, "1000 K": 24.2}, "isochoric_specific_heat_at_298_K_J_per_g_K": 0.699, "mean_on_site_force_constant_N_per_m": {"Ca": 135, "Al": 446, "Cr": 382, "O": 223}, "rms_displacement_along_one_axis_at_298_K_Å": {"Ca": 0.078, "Al": 0.062, "Cr": 0.057, "O": 0.08}, "rms_displacement_along_one_axis_at_0_K_Å": {"Ca": 0.047, "Al": 0.042, "Cr": 0.036, "O": 0.056}, "rms_displacement_by_axis_at_298_K_Å": {"Ca": {"a": 0.071, "b": 0.074, "c": 0.089}, "Al": {"a": 0.058, "b": 0.063, "c": 0.065}, "Cr": {"a": 0.066, "b": 0.051, "c": 0.052}, "O": {"a": 0.078, "b": 0.075, "c": 0.087}}}, "structure": {"cell": {"a": 14.132, "b": 5.616, "c": 5.336}, "sites": [["Ca", "8c", 0.1078, 0.031, 0], ["Al", "4b", 0.25, 0.578, 0.0391], ["Cr", "4a", 0, 0, 0.4906], ["O", "4b", 0.25, 0.6477, 0.3687], ["O", "8c", 0.0151, 0.7471, 0.243], ["O", "8c", 0.144, 0.0686, 0.474]], "relaxed_in": "r²SCAN+U (U = 1 eV on Cr)", "starting_structure": "a calculated one from the Materials Project"}, "ground_state": {"method": "r²SCAN+U", "program": "dft", "energy_above_hull_meV_per_atom": 2, "magnetic_order": "antiferromagnetic"}, "notes_on_the_results": {"notes": ["The zone's boundary is listed only where a wave doubles the cell. The softest mode there has 56% of its kinetic energy on Ca, 24% on Cr and 19% on O, and moves the atoms mostly along c. Ca moves furthest.", "The spectrum has no gap wider than 6 cm⁻¹.", "The forces are those of its calculated antiferromagnetic order at 0 K."]}, "run_times": {"this_property": ["r²SCAN+U single point, 129 runs (spin-polarised): from 12 s (18 atoms, 72 k-points) to 51 s (36 atoms, 36 k-points) on 16 vCPUs, summing to 60 min.", "PBEsol+U single point (18 atoms, 48 k-points, spin-polarised): 18 s on 4 vCPUs (AMD EPYC).", "PBEsol+U single point (18 atoms, 200 k-points, spin-polarised): 17 s on 16 vCPUs (AMD EPYC).", "PBEsol+U relaxation (18 atoms, 48 k-points, spin-polarised, 6 steps): 14 s on 16 vCPUs (AMD EPYC).", "PBEsol+U single point with band energies, 3 runs (18 atoms, 200 k-points, spin-polarised): from 20 s (bands at 15 k-points) to 37 s (bands at 105 k-points) on 16 vCPUs (AMD EPYC), summing to 81 s.", "PBEsol+U DFPT permittivity and Born charges with their ground state (18 atoms, 75 k-points, further k-points of its own for the field's response, spin-polarised): 58 s on 16 vCPUs (AMD EPYC).", "phonopy, phonon spectrum and thermal properties from given force constants (18 atoms): 10 s on 4 vCPUs (AMD EPYC).", "phonopy, phonon density of states from given force constants (18 atoms): 5 s on 4 vCPUs (AMD EPYC).", "phonopy, phonon dispersion from given force constants (18 atoms): 2 s on 4 vCPUs (AMD EPYC).", "Together these used 17 vCPU-hours."]}}